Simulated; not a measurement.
{"formula": "CsUPo2", "space_group": "P6_3/mmc", "property": "band gap", "method": {"name": "HSE06, without phonons or spin–orbit coupling", "program": "dft", "known_error": "We have no test on such magnets, and in our tests on four magnetic dioxides of actinides HSE06 missed the measured gap by 0.3 eV on average."}, "notes": ["Spin–orbit coupling, which is left out, may narrow or close this gap.", "In our tests on 27 insulators with polonium, it took 0.7 eV off the gap in the median, and up to 1.5.", "HSE06 with spin–orbit coupling isn't set up here for magnets.", "The remaining notes are on the crystal's structure and ground state.", "Nearly all the compounds of Po from which the hull is built are copies of like elements' compounds, so a missing competing phase is likelier than usual.", "A partly filled 5f shell has several states in r²SCAN, and a calculation can end in one that is up to 0.1 eV per atom above the lowest, with another gap and another ranking of the magnetic orders.", "The ground state's moments on uranium are the spins alone, without the orbital moments that spin–orbit coupling brings. The real moments on uranium, and their order, may be quite different, or they may vanish.", "r²SCAN+rVV10 can choose the wrong magnetic order, or give one to a crystal that really has none."], "caution": "Some of these results are doubtful; see the notes after them.", "values": {"band_gap_eV": 1.24, "gap_type": "direct", "valence_top_at": "M", "conduction_bottom_at": "M", "least_direct_gap_eV": 1.24, "band_gap_with_spin_orbit_eV": null}, "structure": {"cell": {"a": 4.734, "c": 18.113}, "sites": [["Cs", "2c", "1/3", "2/3", 0.25], ["U", "2a", 0, 0, 0], ["Po", "4f", "1/3", "2/3", 0.6001]], "relaxed_in": "r²SCAN+rVV10", "starting_structure": "a guess, made by putting other elements into another crystal's structure, with its cell estimated from like compounds, by learned potentials and a fit to DFT's volumes"}, "ground_state": {"method": "r²SCAN+rVV10", "program": "dft", "energy_above_hull_meV_per_atom": 0, "band_gap_eV": 0.34, "band_gap_with_spin_orbit_eV": 0.0, "magnetic_order": "ferromagnetic", "kind_of_order_is_decided_in_this_method": false}, "notes_on_the_results": {"notes": ["Both edges belong to the majority spin.", "HSE06's state is the lower of two that were found with the d or f orbitals filled differently, by 172 meV per atom.", "The remaining notes are on the crystal's structure and ground state.", "The magnetic order is undecided, since the lowest states are too close to rank with confidence.", "The gap depends on the order: in r²SCAN+rVV10 and on the same k-points, another state, with opposed spins and no net moment, has a gap that is 0.07 eV wider.", "The magnetic order is in doubt, since the runs that ranked the orders may have filled the orbitals differently."]}, "run_times": {"this_property": ["HSE06 single point with band energies, with its SCF unconverged (8 atoms, 50 k-points, bands at 5 k-points, spin-polarised): 1.9 min on 16 vCPUs (Intel Xeon).", "HSE06 single point with band energies (8 atoms, 50 k-points, bands at 5 k-points, spin-polarised): 16 min on 16 vCPUs (Intel Xeon).", "HSE06 single point with band energies (8 atoms, 50 k-points, bands at 5 k-points, spin-polarised): 2.3 min on 32 vCPUs (Intel Xeon).", "PBEsol+U single point, 2 runs (8 atoms, 9 k-points, spin-polarised): 13 to 59 s each on 4 vCPUs (Intel Xeon).", "PBEsol+U search for the lowest filling of the orbitals (8 atoms, 9 k-points, spin-polarised, light settings): 36 s on 4 vCPUs (Intel Xeon).", "Together these used 6.1 vCPU-hours."]}}